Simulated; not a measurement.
{"formula": "TiRuAl", "space_group": "Cmcm", "property": "optical response and colour of a metal", "method": {"name": "r²SCAN", "program": "dft", "known_error": "In our tests on 21 metals, its reflectance near 633 nm missed the measured one by 4 percentage points in the median, but by 19 to 28 in copper, TiN and AuAl₂, and in an earlier test by 38 in VN."}, "notes": ["The spectrum is that of independent particles, without local fields or spin–orbit coupling. The free electrons' damping isn't calculated, but taken as 0.1 eV. The transitions between bands are smeared by 0.1 eV, and their lifetimes, which would smooth peaks and dips, are left out.", "A reflectance is a flat surface's at normal incidence, and the colour is that of its mirror reflection in daylight. They and ε are means over polarisations. The film is free-standing and has that mean ε, and the sunlight is AM1.5G. The sphere is far smaller than the wavelength, and a value for a range is a mean over photon energy. The dip is the lowest clear local minimum from 390 to 750 nm, and its place is only rough.", "The lowest plasmon is taken as the first energy at which ε₁ rises through zero with an ε₂ under 2, or under 5 if that zero is sharp. The strongest peak of energy loss can lie far higher. Over 8 eV ε₁ often grazes zero, so the plasmon can be many eV wide, and another zero could have counted. Its energy hasn't been tested against measurement."], "structure": {"cell": {"a": 4.372, "b": 9.261, "c": 4.347}, "sites": [["Ti", "4c", 0, 0.1012, 0.25], ["Ru", "4c", 0, 0.7495, 0.25], ["Al", "4c", 0, 0.4107, 0.25]], "relaxed_in": "r²SCAN", "starting_structure": "a calculated one from the Alexandria database"}, "values": {"unscreened_plasma_energy_of_free_electrons_eV": 3.59, "least_unscreened_plasma_energy_over_polarisations_eV": 2.87, "polarisation_of_plasmon_and_onset": "along a", "lowest_plasmon_eV": 18.35, "interband_onset_eV": null, "reflectance_percent": {"450 nm": 48, "550 nm": 51, "633 nm": 50, "650 nm": 50}, "permittivity_at_633_nm": {"ε1": 9.6, "ε2": 21}, "dip_in_reflectance": {"wavelength_nm": 450, "reflectance_percent": 48}, "interband_ε2": {"0.5 eV": 27, "0.75 eV": 25, "1 eV": 20, "1.25 eV": 22, "1.5 eV": 24, "2 eV": 20, "3 eV": 22, "5 eV": 12}, "colour_CIELAB": {"L*": 76, "a*": -2, "b*": 1, "C*": 2}, "sunlight_absorbed_by_an_opaque_piece_percent": 48, "daylight_through_a_10_nm_film_percent": 20, "width_of_hyperbolic_range_eV": 0.0, "absorption_of_a_small_sphere_in_water_um2_per_um3": {"400 to 700 nm": 9.8, "700 to 1350 nm": 4.1}, "mean_interband_ε2_from_800_to_2500_nm": 24}, "ground_state": {"method": "r²SCAN", "program": "dft", "energy_above_hull_meV_per_atom": 76, "magnetic_order": "none"}, "notes_on_the_results": {"notes": ["The free electrons' plasma energy is 3.59 eV (4.2 along a, 2.9 along b and 3.6 along c). The plasmon is given for light polarised along a, where the crystal conducts best. That polarisation's ε₁ first rises through zero at 0.90 eV, but with an ε₂ of 19 that is too damped to count as a plasmon. The lowest zero that is sharp, or has little loss, is the plasmon at 18.35 eV.", "Up to 8 eV, the mean ε₂ of the transitions between bands has local peaks of 31 at 0.6 eV and 24 at 1.5 eV. For light polarised along a, the ε₂ of the transitions between bands is already over 1 at 0.3 eV, the lowest energy that is looked at, so no onset is given. A clear window, in which it stays under 1 just above the plasmon, is looked for only where the plasmon lies under 5 eV.", "At 633 nm, depending on the polarisation, it reflects 48% along a, 48% along b and 53% along c, a contrast of 5 points.", "The absorption of a small sphere of it in water has no strong, clear peak between 0.5 and 5 eV, but rises to 44 μm² per μm³ by 5 eV. The sphere's plasmon needs ε₁ near −3.5 and a small ε₂.", "From 3.74 eV to 4.72 eV, ε₁ is negative for one polarisation and positive for another, and that is the widest of several such stretches. But to count as hyperbolic it has to be larger in size than ε₂ in both, and no such range is 0.05 eV wide. Within that stretch it comes nearest at 4.56 eV, where ε is 1.7 + 14i along a, −6.6 + 14i along b and −1.5 + 12i along c."]}, "run_times": {"this_property": ["r²SCAN single point with independent-particle optics (6 atoms, 720 k-points, 360-point k-mesh for the optics, 81 bands, k·p interpolation between the k-points): 85 s on 4 vCPUs (Intel Xeon)."]}}